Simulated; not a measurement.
{"formula": "Ir2Te3", "space_group": "Pbcn", "property": "electric field gradients and quadrupole couplings", "method": {"name": "r²SCAN", "program": "dft", "known_error": "These runs use's own PAW data, which differ from the ground state's."}, "notes": ["The gradients are for atoms at rest. Vzz is the tensor's principal value of largest size. A coupling is the size of eQVzz/h, for the isotope's tabulated quadrupole moment Q (Stone, IAEA, INDC(NDS)-0833, 2021). A site's number counts its element's sites in the structure's order.", "Spin–orbit coupling is left out, which can move the gradients at and beside Ir and Te. In our tests it moved some heavy elements' by next to nothing, and Bi's in Bi₂Se₃ by over half."], "caution": "Some of these results are doubtful; see the notes after them.", "values": {"sites": {"Ir": {"Vzz_1e21_V_per_m2": 2.84, "asymmetry": 0.71, "Vzz_axis": "at 89° to its shortest bond (to Te)", "isotope": "191Ir", "quadrupole_coupling_size_MHz": 56.0, "highest_NQR_line_MHz": 30.3}, "Te1": {"Vzz_1e21_V_per_m2": -12.1, "asymmetry": 0.04}, "Te2": {"Vzz_1e21_V_per_m2": -11.9, "asymmetry": 0.34}}}, "structure": {"cell": {"a": 9.589, "b": 6.791, "c": 6.907}, "sites": [["Ir", "8d", 0.1084, 0.2485, 0.0308], ["Te", "4c", 0, 0.5424, 0.25], ["Te", "8d", 0.1501, 0.1104, 0.3939]], "relaxed_in": "r²SCAN", "starting_structure": "a guess, made by putting other elements into another crystal's structure, and relaxing or resizing it with learned potentials"}, "ground_state": {"method": "r²SCAN", "program": "dft", "energy_above_hull_meV_per_atom": 48, "magnetic_order": "none"}, "notes_on_the_results": {"notes": ["By Löwdin's projections in the DFT code, Ir's d orbitals hold 8.15 electrons, and dxy + dx²−y² − (dxz + dyz)/2 − dz² is +0.04, with z along the axis of Vzz. These counts move charge from anions to cations, so they compare only between sites with like neighbours, and to about 0.03 electron. A positive imbalance makes Vzz more positive, but uneven p orbitals, which aren't counted, often outweigh it.", "The gradient at Ir is less sure than the known error says.", "At Te1 and Te2, a coarser mesh of k-points may change the gradient by up to a quarter, or by 0.04 × 10²¹ V/m² where it is small.", "The remaining notes are on the crystal's structure and ground state.", "The ground state's bands, in r²SCAN, touch or overlap only slightly, and that functional can close a real gap.", "Spin–orbit coupling takes the ground state's density of states at the Fermi level from 0.07 to 0.10 per eV per atom."]}, "run_times": {"this_property": ["r²SCAN single point with electric field gradients (20 atoms, 420 k-points): 2.1 min on 16 vCPUs (Intel Xeon).", "r²SCAN single point with electric field gradients on a coarser k-mesh as a check (20 atoms, 200 k-points): 2.6 min on 4 vCPUs (Intel Xeon).", "r²SCAN single point (20 atoms, 200 k-points): 36 s on 16 vCPUs (Intel Xeon).", "Together these used 54 vCPU-minutes."]}}